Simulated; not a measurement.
{"formula": "Ag3PdBr6Cl2", "space_group": "C2/m", "property": "orbital make-up of the electronic states", "method": {"name": "r²SCAN+rVV10, with Löwdin's projections of the states", "program": "our DFT code", "known_error": "In our tests on 61 crystals, our DFT code and VASP agreed within 0.05 eV on a centre and 1 point on a share nine times in ten, but another choice of orbitals often changes a share by 10 to 60% of itself, and typically moves a centre by 0.1 eV, or by 0.3 for an early metal's d and 0.7 for a metal's p."}, "notes": ["Our DFT code projects the states on free atoms' orbitals, made orthogonal by Löwdin's method, and our own script averages over energy, so counts and shares are approximate.", "A shell's centre is the mean energy of the middle 80% of its filled states, over all its element's atoms, and its marks are the means around their 10% and 90% points. Its count includes its share of the bonds, so a formally empty shell has one too.", "Energies are from the Fermi level, and states are counted down to −12 eV, or −17 for Br 4p and Cl 3p. A shell may have gaps between its marks, so its centre is a mean and needn't be a level. Weight in a distant band can pull a mark far out, and the centre too.", "Densities of states are of both spins, and are converged to about 5%, except beside narrow peaks and in dips. Those at the Fermi level are averaged over about 0.1 eV, so beside a steep edge they take in its tail.", "The rest of the states lies in shells that aren't named, such as most elements' outer s, or in no orbital, as between the atoms. Most metals' empty p shells aren't projected on, so their neighbours' counts and shares take in part of that weight.", "These states are calculated without spin–orbit coupling, which would split Br 4p."], "caution": "The crystal's structure or ground state is in some doubt; see the notes after the results.", "structure": {"cell": {"a": 13.44, "b": 7.573, "c": 6.035, "beta": 96.36}, "sites": [["Ag", "2a", 0, 0, 0], ["Ag", "4f", 0.25, 0.25, 0.5], ["Pd", "2d", 0, 0.5, 0.5], ["Br", "4i", 0.3642, 0, 0.7459], ["Br", "8j", 0.087, 0.2604, 0.7354], ["Cl", "4i", 0.1668, 0, 0.2045]], "relaxed_in": "r²SCAN+rVV10", "starting_structure": "a calculated one from the Alexandria database"}, "values": {"filled_shells": {"Ag 4d": {"electrons_per_atom": 9.8, "centre_eV": -2.81, "lower_mark_eV": -4.2, "upper_mark_eV": -1.0}, "Pd 4d": {"electrons_per_atom": 8.6, "centre_eV": -4.04, "lower_mark_eV": -5.3, "upper_mark_eV": -1.8}, "Br 4p": {"electrons_per_atom": 5.3, "centre_eV": -2.73, "lower_mark_eV": -5.0, "upper_mark_eV": -0.7}, "Cl 3p": {"electrons_per_atom": 5.5, "centre_eV": -2.42, "lower_mark_eV": -4.6, "upper_mark_eV": -0.6}}, "states_at_the_fermi_level_per_eV_per_atom": 0.56, "mean_states_per_eV_per_atom_in_ranges_from_the_fermi_level": {"−1.5 to 0 eV": 0.93, "−0.3 to 0 eV": 0.82, "0 to 0.3 eV": 0.26, "0 to 1.5 eV": 0.28}, "shares_at_the_fermi_level_percent": {"Br 4p": 52, "Ag 4d": 32, "Cl 3p": 12, "Pd 4d": 2, "the rest": 2}, "states_at_the_fermi_level_per_eV_per_atom_of_its_element": {"Ag 4d": 0.71, "Pd 4d": 0.13, "Br 4p": 0.58, "Cl 3p": 0.41}}, "ground_state": {"method": "r²SCAN+rVV10", "program": "our DFT code", "energy_above_hull_meV_per_atom": 26, "magnetic_order": "none"}, "notes_on_the_results": {"notes": ["Within 1.5 eV of the Fermi level the density of states, per eV and atom and averaged over about 0.1 eV, is highest (1.17) at the lower end of that range. Within 1.5 eV of the Fermi level it is lowest (0.000) at the upper end of that range.", "The remaining notes are on the crystal's structure and ground state.", "By the formula's charges, there are holes on its Ag or its anions, which r²SCAN+rVV10 may spread too far. So the real crystal may have moments or a gap, as most other salts with such holes do in our calculations."]}, "run_times": {"this_property": ["Our DFT code, r²SCAN+rVV10 single point with density of states (12 atoms, 6×6×6 k-mesh, 1,100-point k-mesh for the density of states): 1.7 min on 16 vCPUs (Intel Xeon)."]}}